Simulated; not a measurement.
{"material": "monolayer MoSSe (S side down) on Ti₂CCl₂", "family": "contacts to monolayer semiconductors", "design": {"channel": "S-down-MoSSe", "contact": "Ti2CCl2", "face": null}, "system": "monolayer MoSSe (S side down) on Ti₂CCl₂", "channel": "MoSSe (S side down)", "contact": "Ti₂CCl₂", "contact_structure": "chlorine-ended MXene", "contact_face": "(0001)", "method": "One unstrained sheet on a slab of the contact, relaxed in r²SCAN+rVV10 by our DFT code, with 0.1 eV of Gaussian smearing, from a structure that the learned potential PET-MAD had chosen and relaxed. The free sheet's HSE06 band edges, with spin–orbit shifts from r²SCAN in VASP, are placed by the electrostatic potential at the sheet's innermost atoms. The values are the cells' weighted mean.", "check_against_measurements": {"summary": "Against published spectra of 18 monolayers on clean conductors (such as those of Bruix et al.), hole barriers were 0.20 eV off (root mean square, and 0.64 at worst), and the change from one channel to another 0.13 eV off, while three monolayer transistors' electron barriers (Xing et al. and Liu et al.) were 0.16 to 0.63 eV under the calculated ones. The change from one contact to another is much less sure: in those spectra it was 0.23 eV off, no better than predicting no change (0.20), and in devices, mostly of thicker flakes that were calculated as one sheet, it was 0.34 eV off against 0.42, a gain that rests on one laboratory's series, with only 5 of 14 large calculated changes measured at half their size or more. One more measured contact gave no result, as its relaxation didn't settle. A later comparison, with one spectrum each of MoSSe, WSSe, PtTe₂, phosphorene, arsenene and PbI₂ (such as that of Sakano et al.), was worse: their hole barriers were 0.38 eV off (0.73 for phosphorene), and a change of channel 0.41 eV, against 0.73 for predicting none. Beyond those, only the dichalcogenides of Mo and W, PtSe₂, InSe and GaSe were compared. The other properties, the metallic compounds and most of the other contacts weren't.", "properties": {"electron barrier": {"bar": "missed, with an error of 0.23 eV in a change of contact in spectra, against 0.20 for predicting no change, though it met the bar in devices and, over all the spectra, for a change of channel", "least_change_taken_as_resolved": "0.45 eV"}, "hole barrier": {"bar": "missed, with an error of 0.23 eV in a change of contact in spectra, against 0.20 for predicting no change, though it met the bar in devices and, over all the spectra, for a change of channel", "least_change_taken_as_resolved": "0.45 eV"}}, "failed": {"a barrier's change between two contacts, against spectra": "an error in a change of 0.23 eV, against a bar of 0.40 and 0.20 for predicting no change, though it beat that against devices"}}, "limits": "This is an ideal, clean and static contact to an undoped sheet, unlike a metal that is evaporated straight onto one. The free sheet's edges are moved rigidly, which leaves out the contact's screening of the gap and the mixing of their states. Barriers read from transistors can be far lower. Only pure Fe, Co and Ni have spin, and no charge density wave is looked for, though a contact's free top layer can relax into one. The sheet can shift one thin slab's work function by up to about 0.3 eV.", "notes": ["its edges are moved with the potential at its middle, so once carriers enter a band that lies on one side, the barriers can be off by about 0.3 eV"], "definitions": "The electron barrier is the sheet's conduction edge less the Fermi level, and the hole barrier the Fermi level less its valence edge. The spacing is between the two facing planes of atoms. The work of separation parts the two without letting either relax.", "free_sheet": {"structure": "Janus 2H", "lattice_A": [3.237, 3.237], "ionisation_energy_eV": 6.376, "electron_affinity_eV": 4.429}, "values": {"electron_barrier_eV": 0.348, "hole_barrier_eV": 1.599, "work_function_of_slab_underside_eV": 4.622, "vacuum_level_change_on_adding_sheet_eV": -0.579, "rigid_work_of_separation_J_per_m2": 0.308, "spacing_between_outer_planes_A": 3.158}, "cells": [{"contact_thickness": "2 layers", "contact_strains": [0.0068, 0.0068], "area_A2": 9.07, "weight": 0.828, "values": {"electron_barrier_eV": 0.375, "hole_barrier_eV": 1.573, "work_function_of_slab_underside_eV": 4.663, "vacuum_level_change_on_adding_sheet_eV": -0.594, "rigid_work_of_separation_J_per_m2": 0.314, "spacing_between_outer_planes_A": 3.12}, "largest_force_eV_per_A": 0.017, "structure_from_learned_potential": {"cell_A": [[3.237, 0.0, 0.0], [-1.618, 2.803, 0.0], [0.0, 0.0, 34.619]], "symbols": ["Mo", "S", "Se", "Cl", "Ti", "C", "Ti", "Cl", "Cl", "Ti", "C", "Ti", "Cl"], "positions_A": [[1.611, 2.8, 25.936], [1.612, 4.67, 24.41], [1.611, 4.67, 27.619], [-0.003, -0.003, 21.275], [1.618, 0.933, 19.62], [0.0, 1.868, 18.513], [-0.001, 0.001, 17.406], [1.618, 0.934, 15.752], [0.0, 0.0, 12.532], [1.618, 0.934, 10.871], [0.0, 1.869, 9.766], [0.0, 0.0, 8.658], [1.618, 0.934, 7.0]]}, "structure_after_dft": {"cell_A": [[3.237, 0.0, 0.0], [-1.618, 2.803, 0.0], [0.0, 0.0, 34.619]], "symbols": ["Mo", "S", "Se", "Cl", "Ti", "C", "Ti", "Cl", "Cl", "Ti", "C", "Ti", "Cl"], "positions_A": [[1.618, 2.804, 25.832], [1.618, 4.672, 24.309], [1.618, 4.672, 27.523], [0.0, 0.0, 21.189], [1.618, 0.934, 19.524], [0.0, 1.869, 18.442], [0.0, 0.0, 17.361], [1.618, 0.934, 15.695], [0.0, 0.0, 12.634], [1.618, 0.934, 10.968], [0.0, 1.869, 9.886], [0.0, 0.0, 8.806], [1.618, 0.934, 7.138]]}}, {"contact_thickness": "2 layers", "contact_strains": [-0.0327, -0.0327], "area_A2": 108.87, "weight": 0.172, "values": {"electron_barrier_eV": 0.223, "hole_barrier_eV": 1.724, "work_function_of_slab_underside_eV": 4.424, "vacuum_level_change_on_adding_sheet_eV": -0.507, "rigid_work_of_separation_J_per_m2": 0.282, "spacing_between_outer_planes_A": 3.341}, "largest_force_eV_per_A": 0.013, "structure_from_learned_potential": {"cell_A": [[0.0, 11.212, 0.0], [-9.71, -5.606, 0.0], [0.0, 0.0, 35.143]], "symbols": ["Mo", "S", "Se", "Mo", "S", "Se", "Mo", "S", "Se", "Mo", "S", "Se", "Mo", "S", "Se", "Mo", "S", "Se", "Mo", "S", "Se", "Mo", "S", "Se", "Mo", "S", "Se", "Mo", "S", "Se", "Mo", "S", "Se", "Mo", "S", "Se", "Cl", "Cl", "Cl", "Cl", "Cl", "Cl", "Cl", "Cl", "Cl", "Cl", "Cl", "Cl", "Cl", "Ti", "Ti", "Ti", "Ti", "Ti", "Ti", "Ti", "Ti", "Ti", "Ti", "Ti", "Ti", "Ti", "C", "C", "C", "C", "C", "C", "C", "C", "C", "C", "C", "C", "C", "Ti", "Ti", "Ti", "Ti", "Ti", "Ti", "Ti", "Ti", "Ti", "Ti", "Ti", "Ti", "Ti", "Cl", "Cl", "Cl", "Cl", "Cl", "Cl", "Cl", "Cl", "Cl", "Cl", "Cl", "Cl", "Cl", "Cl", "Cl", "Cl", "Cl", "Cl", "Cl", "Cl", "Cl", "Cl", "Cl", "Cl", "Cl", "Cl", "Ti", "Ti", "Ti", "Ti", "Ti", "Ti", "Ti", "Ti", "Ti", "Ti", "Ti", "Ti", "Ti", "C", "C", "C", "C", "C", "C", "C", "C", "C", "C", "C", "C", "C", "Ti", "Ti", "Ti", "Ti", "Ti", "Ti", "Ti", "Ti", "Ti", "Ti", "Ti", "Ti", "Ti", "Cl", "Cl", "Cl", "Cl", "Cl", "Cl", "Cl", "Cl", "Cl", "Cl", "Cl", "Cl", "Cl"], "positions_A": [[-9.84, 4.348, 26.463], [-9.845, 6.221, 24.936], [-9.843, 6.217, 28.142], [-6.606, 4.346, 26.46], [-6.605, 6.216, 24.929], [-6.606, 6.215, 28.141], [-8.224, 7.15, 26.459], [-8.226, 9.018, 24.927], [-8.225, 9.018, 28.14], [-9.844, 9.952, 26.457], [-9.84, 11.822, 24.928], [-9.841, 11.819, 28.14], [-4.987, 7.145, 26.459], [-4.983, 9.011, 24.932], [-4.989, 9.014, 28.142], [-6.607, 9.948, 26.456], [-6.606, 11.817, 24.928], [-6.608, 11.817, 28.14], [-8.224, 12.754, 26.458], [-8.221, 14.628, 24.931], [-8.223, 14.623, 28.142], [-1.749, 7.146, 26.46], [-1.744, 9.018, 24.937], [-1.748, 9.016, 28.143], [-3.369, 9.947, 26.463], [-3.373, 11.816, 24.938], [-3.372, 11.819, 28.143], [-4.992, 12.752, 26.46], [-4.99, 14.622, 24.93], [-4.989, 14.622, 28.142], [-1.755, 12.756, 26.462], [-1.757, 14.624, 24.931], [-1.752, 14.625, 28.141], [-3.372, 15.556, 26.46], [-3.366, 17.424, 24.929], [-3.368, 17.425, 28.142], [-0.002, -0.011, 21.53], [-0.742, 3.012, 21.539], [-2.983, 0.864, 21.528], [-5.232, -1.286, 21.536], [-7.47, -3.454, 21.543], [-1.5, 6.035, 21.543], [-3.732, 3.881, 21.542], [-5.975, 1.728, 21.541], [-8.218, -0.432, 21.542], [-2.251, 9.056, 21.528], [-4.489, 6.902, 21.543], [-6.725, 4.738, 21.543], [-8.972, 2.582, 21.539], [-7.966, 6.036, 19.85], [-8.712, -2.156, 19.851], [-1.242, 1.293, 19.845], [-3.489, -0.86, 19.844], [-5.728, -3.016, 19.851], [-9.465, 0.861, 19.851], [-1.992, 4.312, 19.851], [-4.233, 2.16, 19.848], [-6.475, 0.004, 19.85], [-0.501, 9.484, 19.845], [-2.744, 7.33, 19.849], [-4.981, 5.176, 19.853], [-7.223, 3.019, 19.851], [-9.208, -3.882, 18.709], [-0.248, 4.742, 18.712], [-2.488, 2.588, 18.709], [-4.732, 0.436, 18.708], [-6.97, -1.722, 18.711], [-0.999, 7.759, 18.709], [-3.238, 5.604, 18.712], [-5.478, 3.452, 18.712], [-7.721, 1.295, 18.711], [-1.743, -0.432, 18.706], [-3.986, 8.625, 18.709], [-6.223, 6.469, 18.712], [-8.466, 4.312, 18.71], [0.0, 0.002, 17.57], [-0.746, 3.02, 17.572], [-2.988, 0.866, 17.57], [-5.23, -1.29, 17.571], [-7.468, -3.447, 17.572], [-1.495, 6.037, 17.572], [-3.736, 3.883, 17.572], [-5.978, 1.729, 17.572], [-8.217, -0.429, 17.573], [-2.243, 9.057, 17.57], [-4.483, 6.901, 17.572], [-6.723, 4.746, 17.572], [-8.965, 2.589, 17.572], [-7.967, 6.037, 15.88], [-8.714, -2.156, 15.88], [-1.245, 1.294, 15.88], [-3.486, -0.862, 15.88], [-5.726, -3.019, 15.88], [-9.461, 0.862, 15.88], [-1.992, 4.312, 15.88], [-4.233, 2.156, 15.88], [-6.473, 0.0, 15.88], [-0.498, 9.487, 15.88], [-2.739, 7.331, 15.88], [-4.98, 5.175, 15.88], [-7.22, 3.019, 15.88], [0.0, 0.0, 12.667], [-0.747, 3.019, 12.667], [-2.988, 0.862, 12.667], [-5.228, -1.294, 12.667], [-7.469, -3.45, 12.667], [-1.494, 6.037, 12.667], [-3.735, 3.881, 12.667], [-5.975, 1.725, 12.667], [-8.216, -0.431, 12.667], [-2.241, 9.056, 12.667], [-4.482, 6.9, 12.667], [-6.722, 4.744, 12.667], [-8.963, 2.587, 12.667], [-7.967, 6.037, 10.971], [-8.714, -2.156, 10.971], [-1.245, 1.294, 10.971], [-3.486, -0.862, 10.971], [-5.726, -3.019, 10.971], [-9.461, 0.862, 10.971], [-1.992, 4.312, 10.971], [-4.233, 2.156, 10.971], [-6.473, 0.0, 10.971], [-0.498, 9.487, 10.971], [-2.739, 7.331, 10.971], [-4.98, 5.175, 10.971], [-7.22, 3.019, 10.971], [-9.212, -3.881, 9.833], [-0.249, 4.744, 9.833], [-2.49, 2.587, 9.833], [-4.73, 0.431, 9.833], [-6.971, -1.725, 9.833], [-0.996, 7.762, 9.833], [-3.237, 5.606, 9.833], [-5.477, 3.45, 9.833], [-7.718, 1.294, 9.833], [-1.743, -0.431, 9.833], [-3.984, 8.625, 9.833], [-6.224, 6.468, 9.833], [-8.465, 4.312, 9.833], [0.0, 0.0, 8.694], [-0.747, 3.019, 8.694], [-2.988, 0.862, 8.694], [-5.228, -1.294, 8.694], [-7.469, -3.45, 8.694], [-1.494, 6.037, 8.694], [-3.735, 3.881, 8.694], [-5.975, 1.725, 8.694], [-8.216, -0.431, 8.694], [-2.241, 9.056, 8.694], [-4.482, 6.9, 8.694], [-6.722, 4.744, 8.694], [-8.963, 2.587, 8.694], [-7.967, 6.037, 7.0], [-8.714, -2.156, 7.0], [-1.245, 1.294, 7.0], [-3.486, -0.862, 7.0], [-5.726, -3.019, 7.0], [-9.461, 0.862, 7.0], [-1.992, 4.312, 7.0], [-4.233, 2.156, 7.0], [-6.473, 0.0, 7.0], [-0.498, 9.487, 7.0], [-2.739, 7.331, 7.0], [-4.98, 5.175, 7.0], [-7.22, 3.019, 7.0]]}, "structure_after_dft": {"cell_A": [[0.0, 11.212, 0.0], [-9.71, -5.606, 0.0], [0.0, 0.0, 35.143]], "symbols": ["Mo", "S", "Se", "Mo", "S", "Se", "Mo", "S", "Se", "Mo", "S", "Se", "Mo", "S", "Se", "Mo", "S", "Se", "Mo", "S", "Se", "Mo", "S", "Se", "Mo", "S", "Se", "Mo", "S", "Se", "Mo", "S", "Se", "Mo", "S", "Se", "Cl", "Cl", "Cl", "Cl", "Cl", "Cl", "Cl", "Cl", "Cl", "Cl", "Cl", "Cl", "Cl", "Ti", "Ti", "Ti", "Ti", "Ti", "Ti", "Ti", "Ti", "Ti", "Ti", "Ti", "Ti", "Ti", "C", "C", "C", "C", "C", "C", "C", "C", "C", "C", "C", "C", "C", "Ti", "Ti", "Ti", "Ti", "Ti", "Ti", "Ti", "Ti", "Ti", "Ti", "Ti", "Ti", "Ti", "Cl", "Cl", "Cl", "Cl", "Cl", "Cl", "Cl", "Cl", "Cl", "Cl", "Cl", "Cl", "Cl", "Cl", "Cl", "Cl", "Cl", "Cl", "Cl", "Cl", "Cl", "Cl", "Cl", "Cl", "Cl", "Cl", "Ti", "Ti", "Ti", "Ti", "Ti", "Ti", "Ti", "Ti", "Ti", "Ti", "Ti", "Ti", "Ti", "C", "C", "C", "C", "C", "C", "C", "C", "C", "C", "C", "C", "C", "Ti", "Ti", "Ti", "Ti", "Ti", "Ti", "Ti", "Ti", "Ti", "Ti", "Ti", "Ti", "Ti", "Cl", "Cl", "Cl", "Cl", "Cl", "Cl", "Cl", "Cl", "Cl", "Cl", "Cl", "Cl", "Cl"], "positions_A": [[-9.838, 4.35, 26.348], [-9.844, 6.222, 24.828], [-9.84, 6.22, 28.038], [-6.604, 4.349, 26.344], [-6.602, 6.218, 24.819], [-6.604, 6.217, 28.033], [-8.222, 7.153, 26.343], [-8.224, 9.019, 24.815], [-8.223, 9.021, 28.03], [-9.842, 9.953, 26.339], [-9.838, 11.824, 24.816], [-9.838, 11.821, 28.03], [-4.983, 7.148, 26.344], [-4.981, 9.012, 24.823], [-4.988, 9.016, 28.035], [-6.604, 9.951, 26.34], [-6.604, 11.818, 24.816], [-6.606, 11.819, 28.032], [-8.22, 12.757, 26.34], [-8.22, 14.632, 24.82], [-8.22, 14.624, 28.035], [-1.747, 7.148, 26.344], [-1.743, 9.02, 24.83], [-1.746, 9.017, 28.037], [-3.367, 9.95, 26.349], [-3.371, 11.818, 24.831], [-3.37, 11.821, 28.037], [-4.99, 12.755, 26.345], [-4.99, 14.623, 24.82], [-4.987, 14.624, 28.034], [-1.751, 12.758, 26.348], [-1.756, 14.625, 24.82], [-1.749, 14.628, 28.034], [-3.369, 15.559, 26.343], [-3.364, 17.425, 24.819], [-3.365, 17.426, 28.035], [0.001, -0.008, 21.471], [-0.739, 3.014, 21.481], [-2.981, 0.866, 21.468], [-5.229, -1.284, 21.478], [-7.468, -3.452, 21.486], [-1.498, 6.037, 21.485], [-3.729, 3.883, 21.486], [-5.972, 1.729, 21.484], [-8.216, -0.43, 21.488], [-2.248, 9.058, 21.468], [-4.486, 6.904, 21.486], [-6.723, 4.74, 21.488], [-8.969, 2.583, 21.481], [-7.965, 6.036, 19.784], [-8.712, -2.156, 19.785], [-1.242, 1.293, 19.778], [-3.486, -0.861, 19.777], [-5.727, -3.017, 19.784], [-9.462, 0.861, 19.785], [-1.991, 4.312, 19.785], [-4.232, 2.158, 19.782], [-6.474, 0.003, 19.784], [-0.499, 9.485, 19.778], [-2.741, 7.33, 19.782], [-4.979, 5.175, 19.787], [-7.221, 3.019, 19.785], [-9.209, -3.881, 18.67], [-0.248, 4.743, 18.672], [-2.489, 2.588, 18.669], [-4.732, 0.434, 18.669], [-6.971, -1.724, 18.672], [-0.997, 7.76, 18.669], [-3.237, 5.605, 18.672], [-5.478, 3.451, 18.672], [-7.719, 1.294, 18.672], [-1.742, -0.431, 18.666], [-3.985, 8.624, 18.669], [-6.223, 6.469, 18.672], [-8.464, 4.312, 18.67], [0.002, -0.0, 17.557], [-0.746, 3.019, 17.559], [-2.988, 0.864, 17.557], [-5.229, -1.293, 17.558], [-7.468, -3.45, 17.559], [-1.494, 6.036, 17.559], [-3.735, 3.882, 17.559], [-5.976, 1.726, 17.559], [-8.216, -0.431, 17.56], [-2.241, 9.055, 17.557], [-4.482, 6.899, 17.559], [-6.722, 4.744, 17.56], [-8.963, 2.587, 17.559], [-7.967, 6.037, 15.859], [-8.714, -2.156, 15.859], [-1.245, 1.294, 15.859], [-3.486, -0.862, 15.859], [-5.726, -3.019, 15.859], [-9.461, 0.862, 15.859], [-1.992, 4.312, 15.859], [-4.233, 2.156, 15.859], [-6.473, 0.0, 15.859], [-0.498, 9.487, 15.859], [-2.739, 7.331, 15.859], [-4.98, 5.175, 15.859], [-7.22, 3.019, 15.859], [0.0, 0.0, 12.744], [-0.747, 3.019, 12.744], [-2.988, 0.862, 12.744], [-5.228, -1.294, 12.744], [-7.469, -3.45, 12.744], [-1.494, 6.037, 12.744], [-3.735, 3.881, 12.744], [-5.975, 1.725, 12.744], [-8.216, -0.431, 12.744], [-2.241, 9.056, 12.744], [-4.482, 6.9, 12.744], [-6.722, 4.744, 12.744], [-8.963, 2.587, 12.744], [-7.967, 6.037, 11.045], [-8.714, -2.156, 11.045], [-1.245, 1.294, 11.045], [-3.486, -0.862, 11.045], [-5.726, -3.019, 11.045], [-9.461, 0.862, 11.045], [-1.992, 4.312, 11.045], [-4.233, 2.156, 11.045], [-6.473, 0.0, 11.045], [-0.498, 9.487, 11.045], [-2.739, 7.331, 11.045], [-4.98, 5.175, 11.045], [-7.22, 3.019, 11.045], [-9.212, -3.881, 9.933], [-0.249, 4.744, 9.933], [-2.49, 2.587, 9.933], [-4.73, 0.431, 9.933], [-6.971, -1.725, 9.933], [-0.996, 7.762, 9.933], [-3.237, 5.606, 9.933], [-5.477, 3.45, 9.933], [-7.718, 1.294, 9.933], [-1.743, -0.431, 9.933], [-3.984, 8.625, 9.933], [-6.224, 6.468, 9.933], [-8.465, 4.312, 9.933], [0.0, 0.0, 8.822], [-0.747, 3.019, 8.822], [-2.988, 0.862, 8.822], [-5.228, -1.294, 8.822], [-7.469, -3.45, 8.822], [-1.494, 6.037, 8.822], [-3.735, 3.881, 8.822], [-5.975, 1.725, 8.822], [-8.216, -0.431, 8.822], [-2.241, 9.056, 8.822], [-4.482, 6.9, 8.822], [-6.722, 4.744, 8.822], [-8.963, 2.587, 8.822], [-7.967, 6.037, 7.121], [-8.714, -2.156, 7.121], [-1.245, 1.294, 7.121], [-3.486, -0.862, 7.121], [-5.726, -3.019, 7.121], [-9.461, 0.862, 7.121], [-1.992, 4.312, 7.121], [-4.233, 2.156, 7.121], [-6.473, 0.0, 7.121], [-0.498, 9.487, 7.121], [-2.739, 7.331, 7.121], [-4.98, 5.175, 7.121], [-7.22, 3.019, 7.121]]}}], "notes_on_the_results": {"notes": ["the sheet is polar, so its ionisation energy and affinity are those of the side that faces the contact; on the free sheet's far side the vacuum level differs from that side's by −0.74 eV, in r²SCAN"]}, "run_times": ["starting structure from the learned potential PET-MAD, 2 runs (13 to 166 atoms): 21 to 73 s each on 16 vCPUs (AMD EPYC).", "r²SCAN+rVV10 relaxation in our DFT code (13 atoms): 38 s on 16 vCPUs (AMD EPYC).", "r²SCAN+rVV10 single point in our DFT code (13 atoms): 21 s on 16 vCPUs (AMD EPYC).", "r²SCAN+rVV10 single points on the whole and its two parts in our DFT code (13 atoms): 37 s on 16 vCPUs (AMD EPYC).", "r²SCAN+rVV10 relaxation in our DFT code (166 atoms): 1,494 s on 60 vCPUs (Intel Xeon).", "r²SCAN+rVV10 single point in our DFT code (166 atoms): 300 s on 60 vCPUs (AMD EPYC).", "r²SCAN+rVV10 single points on the whole and its two parts in our DFT code (166 atoms): 465 s on 60 vCPUs (Intel Xeon)."]}